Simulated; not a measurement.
{"material": "amorphous Si₀.₉Y₀.₁O₁.₆₇N₀.₁₉ on 3C-SiC", "family": "amorphous insulators on silicon, germanium and other cubic channels", "design": {"channel": "3C-SiC", "host": "Si", "guest": "Y", "share": 0.1, "nitrogen": 0.1}, "what": "one cell of amorphous Si₀.₉Y₀.₁O₁.₆₇N₀.₁₉", "formula": "Y4N8O66Si36", "method": "Quenched from the melt with the learned potential PET-MAD, which also gave the vibrations, and relaxed with its cell in r²SCAN (our DFT code). The gap with vibrations is from one snapshot, so its difference from the gap at rest is noisy. A gap is at Γ. It passes over one filled level for every 20 anions, and up to as many empty ones that are spread over fewer than ten atoms. The optical permittivity is from r²SCAN in VASP.", "check_against_measurements": {"summary": "This method failed its check, against internal photoemission from one group on 12 channels and photoemission from seven groups on silicon. Between channels, a change in the insulator's conduction edge over the channel's valence edge was 0.68 eV off (root mean square), where 0.5 was allowed and predicting no change gives 0.70. A change of insulator was 0.69 eV off for electrons, against 0.64, and 0.87 for holes, against 0.92. Without silica, both were about twice as far off as predicting no change. Against internal photoemission, the conduction edges of insulators other than silica lay 0.5 eV too low on silicon, on average, and 0.5 eV too high on germanium. Barriers for holes were 0.7 eV too high on average, and Al₂O₃'s and HfO₂'s on silicon 0.9 to 2.3 eV too high. Nine of the alloy channels weren't compared, SiGe among them. The channel's gap, which the barrier for electrons subtracts, is unchecked, as are the density, the permittivity and the bonds.", "properties": {}}, "caveats": ["By our own rule, a cell is partly crystallised if its cations' strongest Bragg peak is over half a perfect crystal's. Glassy ones have 0.15 to 0.4 of it, and some lie between.", "The hybrid's gaps of these glasses can miss those of real films by about 2 eV either way. Silica's is 9.9 eV against a measured 8.9 (Afanas'ev and Stesmans, 2000)."], "quench_ps": 13.8, "partly_crystallised": false, "density_g_cm3": 2.537, "optical_permittivity_zz": 2.396, "gap_ev": {"r2scan": 5.208, "hse06": 6.285, "dielectric_dependent_pbe0": 8.565, "dielectric_dependent_pbe0_with_vibrations": 7.309}, "cations": {"Si": {"anions_around": 4.0, "median_bond_angstrom": 1.631}, "Y": {"anions_around": 5.75, "median_bond_angstrom": 2.301}}, "largest_force_left_ev_angstrom": 0.027, "structure_from_learned_potential": {"lattice_angstrom": [[11.831, 0.0, 0.0], [0.0, 11.831, 0.0], [0.0, 0.0, 11.831]], "sites_fractional": [["O", 0.9479, 0.8085, 0.3525], ["Si", 0.2699, 0.8713, 0.0391], ["N", 0.1916, 0.1165, 0.1297], ["O", 0.6524, 0.1216, 0.9485], ["Si", 0.9062, 0.2828, 0.2255], ["O", 0.3826, 0.3137, 0.5014], ["Y", 0.0712, 0.7227, 0.4636], ["O", 0.5729, 0.3039, 0.8876], ["Si", 0.0368, 0.8135, 0.9309], ["O", 0.8943, 0.5613, 0.1707], ["O", 0.3427, 0.3024, 0.2024], ["Si", 0.2836, 0.5604, 0.3409], ["O", 0.2955, 0.9631, 0.9407], ["Si", 0.2665, 0.6595, 0.5899], ["O", 0.6241, 0.8469, 0.0606], ["O", 0.2885, 0.122, 0.5738], ["Si", 0.9247, 0.6566, 0.7796], ["Si", 0.4722, 0.2568, 0.22], ["N", 0.4093, 0.1875, 0.9256], ["Y", 0.823, 0.6577, 0.3075], ["O", 0.9074, 0.0927, 0.7749], ["O", 0.9801, 0.4776, 0.9742], ["O", 0.0589, 0.9269, 0.5825], ["O", 0.8681, 0.3406, 0.1092], ["O", 0.3094, 0.6142, 0.2142], ["Si", 0.585, 0.9481, 0.7572], ["O", 0.1363, 0.8369, 0.0196], ["O", 0.7748, 0.4143, 0.8048], ["Si", 0.0619, 0.8312, 0.68], ["N", 0.6572, 0.0447, 0.6863], ["O", 0.5537, 0.2523, 0.1129], ["Si", 0.4945, 0.7086, 0.6859], ["O", 0.0702, 0.0008, 0.3255], ["N", 0.9614, 0.5214, 0.7404], ["O", 0.398, 0.4914, 0.3728], ["O", 0.698, 0.6045, 0.4228], ["O", 0.1273, 0.1214, 0.816], ["Si", 0.2667, 0.4532, 0.7636], ["Si", 0.9463, 0.9334, 0.3023], ["O", 0.9807, 0.3742, 0.2916], ["O", 0.8854, 0.3268, 0.6348], ["Si", 0.0506, 0.4566, 0.3735], ["Si", 0.6526, 0.548, 0.5348], ["O", 0.9811, 0.1693, 0.209], ["Si", 0.8213, 0.1393, 0.3987], ["Si", 0.012, 0.0492, 0.8433], ["Y", 0.7439, 0.1858, 0.7902], ["O", 0.3182, 0.9259, 0.1579], ["O", 0.3853, 0.725, 0.6059], ["O", 0.4607, 0.9947, 0.8035], ["O", 0.9397, 0.1817, 0.4677], ["Si", 0.5458, 0.2012, 0.984], ["O", 0.5262, 0.3116, 0.3293], ["O", 0.7614, 0.5023, 0.0084], ["Si", 0.4701, 0.3919, 0.4309], ["Si", 0.731, 0.5255, 0.8796], ["O", 0.2738, 0.5341, 0.6542], ["O", 0.5989, 0.537, 0.8704], ["O", 0.9375, 0.7604, 0.6877], ["Si", 0.4444, 0.2956, 0.8284], ["Si", 0.2752, 0.1833, 0.2181], ["O", 0.7694, 0.5137, 0.6036], ["Si", 0.0355, 0.4576, 0.8517], ["Si", 0.8457, 0.4459, 0.6896], ["N", 0.2398, 0.6476, 0.4467], ["O", 0.0725, 0.2129, 0.6267], ["O", 0.9837, 0.0399, 0.977], ["O", 0.5814, 0.6218, 0.6262], ["O", 0.9122, 0.8396, 0.9778], ["O", 0.8519, 0.0147, 0.3539], ["O", 0.432, 0.565, 0.019], ["O", 0.9859, 0.5738, 0.4013], ["Si", 0.5976, 0.8096, 0.1883], ["Si", 0.4403, 0.99, 0.1673], ["N", 0.4978, 0.0212, 0.0378], ["O", 0.0517, 0.383, 0.4922], ["O", 0.0557, 0.904, 0.8138], ["O", 0.0296, 0.3213, 0.8244], ["O", 0.5584, 0.8273, 0.6983], ["Si", 0.6329, 0.139, 0.5837], ["O", 0.435, 0.2425, 0.7047], ["Si", 0.3967, 0.6576, 0.1159], ["Si", 0.4648, 0.5504, 0.8858], ["O", 0.8026, 0.2358, 0.3026], ["Si", 0.6429, 0.9712, 0.9981], ["N", 0.3926, 0.4331, 0.8323], ["Si", 0.1192, 0.244, 0.7554], ["O", 0.1668, 0.496, 0.849], ["O", 0.769, 0.0, 0.0571], ["O", 0.4119, 0.1182, 0.2347], ["O", 0.2285, 0.3215, 0.7341], ["Si", 0.0993, 0.1084, 0.2346], ["O", 0.3347, 0.7521, 0.0361], ["O", 0.4407, 0.6594, 0.8052], ["Si", 0.8801, 0.4745, 0.0708], ["O", 0.6575, 0.9219, 0.8712], ["O", 0.5727, 0.4393, 0.5049], ["O", 0.7123, 0.125, 0.4713], ["N", 0.1541, 0.7344, 0.64], ["Y", 0.1362, 0.077, 0.5039], ["O", 0.5062, 0.1333, 0.5288], ["O", 0.0241, 0.6919, 0.8725], ["Si", 0.8948, 0.9582, 0.0462], ["O", 0.5072, 0.7046, 0.1808], ["O", 0.1759, 0.4727, 0.3226], ["Si", 0.981, 0.2843, 0.5504], ["O", 0.1889, 0.1743, 0.3334], ["O", 0.7102, 0.7833, 0.254], ["O", 0.6703, 0.2555, 0.6434], ["Si", 0.4071, 0.0416, 0.9191], ["O", 0.5263, 0.9193, 0.2439], ["O", 0.9487, 0.9339, 0.1676], ["Si", 0.399, 0.2004, 0.5793], ["O", 0.7978, 0.6388, 0.831]]}, "structure_after_r2scan": {"lattice_angstrom": [[11.861, -0.309, 0.222], [-0.309, 11.812, -0.06], [0.222, -0.06, 11.854]], "sites_fractional": [["O", 0.9542, 0.8143, 0.3423], ["Si", 0.2765, 0.8704, 0.0415], ["N", 0.198, 0.1082, 0.1272], ["O", 0.6759, 0.1644, 0.9295], ["Si", 0.9081, 0.2886, 0.2284], ["O", 0.3898, 0.3045, 0.5057], ["Y", 0.0892, 0.7407, 0.4523], ["O", 0.56, 0.3414, 0.892], ["Si", 0.0421, 0.8169, 0.9351], ["O", 0.891, 0.5661, 0.1689], ["O", 0.3585, 0.2953, 0.1871], ["Si", 0.2798, 0.5495, 0.3472], ["O", 0.3147, 0.9575, 0.9417], ["Si", 0.2679, 0.6602, 0.5886], ["O", 0.6255, 0.816, 0.0492], ["O", 0.2746, 0.1242, 0.5841], ["Si", 0.9261, 0.6567, 0.7882], ["Si", 0.486, 0.2582, 0.2102], ["N", 0.4314, 0.1832, 0.9308], ["Y", 0.8271, 0.6622, 0.3095], ["O", 0.9174, 0.07, 0.7566], ["O", 0.9719, 0.4812, 0.9708], ["O", 0.0635, 0.9216, 0.5779], ["O", 0.8719, 0.3428, 0.1133], ["O", 0.299, 0.601, 0.219], ["Si", 0.5968, 0.9412, 0.7492], ["O", 0.1406, 0.8436, 0.0216], ["O", 0.7567, 0.4233, 0.8087], ["Si", 0.0655, 0.8294, 0.679], ["N", 0.6693, 0.0277, 0.663], ["O", 0.5744, 0.2616, 0.1071], ["Si", 0.4924, 0.6995, 0.6902], ["O", 0.0632, 0.0139, 0.3269], ["N", 0.9554, 0.5219, 0.743], ["O", 0.3909, 0.4803, 0.3749], ["O", 0.7053, 0.6206, 0.438], ["O", 0.1266, 0.1277, 0.8077], ["Si", 0.2632, 0.4565, 0.7614], ["Si", 0.9414, 0.9411, 0.3022], ["O", 0.9536, 0.3895, 0.3085], ["O", 0.8724, 0.3206, 0.654], ["Si", 0.0383, 0.465, 0.3848], ["Si", 0.6544, 0.5479, 0.5402], ["O", 0.0038, 0.1962, 0.2163], ["Si", 0.8084, 0.1354, 0.3962], ["Si", 0.015, 0.0447, 0.8357], ["Y", 0.761, 0.1666, 0.7677], ["O", 0.3291, 0.9263, 0.1582], ["O", 0.391, 0.723, 0.6081], ["O", 0.4786, 0.9935, 0.799], ["O", 0.9165, 0.1883, 0.4726], ["Si", 0.5692, 0.2295, 0.9716], ["O", 0.5277, 0.3128, 0.3245], ["O", 0.7525, 0.4937, 0.0161], ["Si", 0.4697, 0.3887, 0.4282], ["Si", 0.7219, 0.5297, 0.8915], ["O", 0.2736, 0.5362, 0.652], ["O", 0.5941, 0.5602, 0.8857], ["O", 0.9404, 0.76, 0.6969], ["Si", 0.4388, 0.3001, 0.8358], ["Si", 0.29, 0.174, 0.2081], ["O", 0.7675, 0.5052, 0.6018], ["Si", 0.0287, 0.458, 0.8487], ["Si", 0.8352, 0.4471, 0.6963], ["N", 0.2452, 0.6466, 0.4467], ["O", 0.06, 0.2186, 0.6216], ["O", 0.9772, 0.0491, 0.9686], ["O", 0.5764, 0.6075, 0.6372], ["O", 0.9187, 0.8421, 0.9872], ["O", 0.8444, 0.0081, 0.3667], ["O", 0.4178, 0.5599, 0.0233], ["O", 0.9919, 0.5903, 0.4031], ["Si", 0.598, 0.7952, 0.1837], ["Si", 0.4567, 0.9847, 0.1608], ["N", 0.5184, 0.0053, 0.0294], ["O", 0.0268, 0.3966, 0.5051], ["O", 0.0639, 0.905, 0.8154], ["O", 0.0214, 0.3203, 0.8222], ["O", 0.567, 0.8143, 0.7059], ["Si", 0.6234, 0.1284, 0.5803], ["O", 0.4228, 0.2425, 0.7146], ["Si", 0.3853, 0.6513, 0.1206], ["Si", 0.4579, 0.5504, 0.8911], ["O", 0.8026, 0.2174, 0.2887], ["Si", 0.6457, 0.9409, 0.9952], ["N", 0.3828, 0.4336, 0.8336], ["Si", 0.1111, 0.2483, 0.7485], ["O", 0.161, 0.4988, 0.8454], ["O", 0.7624, 0.9939, 0.0504], ["O", 0.4273, 0.1152, 0.2228], ["O", 0.2213, 0.3275, 0.723], ["Si", 0.1066, 0.1175, 0.2351], ["O", 0.3264, 0.7463, 0.046], ["O", 0.4303, 0.6552, 0.8096], ["Si", 0.8738, 0.4753, 0.0717], ["O", 0.672, 0.9301, 0.8624], ["O", 0.5747, 0.4419, 0.4947], ["O", 0.6884, 0.1292, 0.4556], ["N", 0.1578, 0.7379, 0.6348], ["Y", 0.1303, 0.0829, 0.5043], ["O", 0.4914, 0.116, 0.5464], ["O", 0.027, 0.6945, 0.8771], ["Si", 0.892, 0.9644, 0.0444], ["O", 0.4957, 0.698, 0.1864], ["O", 0.167, 0.4619, 0.3365], ["Si", 0.9634, 0.2867, 0.5575], ["O", 0.2068, 0.1732, 0.3294], ["O", 0.7096, 0.7715, 0.2442], ["O", 0.6601, 0.2432, 0.6455], ["Si", 0.4299, 0.0383, 0.9185], ["O", 0.54, 0.9142, 0.2329], ["O", 0.9389, 0.9608, 0.1689], ["Si", 0.393, 0.1963, 0.5897], ["O", 0.8004, 0.642, 0.8467]]}, "run_times": ["r²SCAN and HSE06 on the channel's crystal in our DFT code (8 atoms): 9 s on 16 vCPUs (AMD EPYC).", "melt, quench and vibrations of the glass with PET-MAD, 6 runs (114 atoms): 2,465 to 4,131 s each on 4 vCPUs (AMD EPYC).", "r²SCAN relaxation of the glass in our DFT code, 6 runs (114 atoms): 252 to 622 s each on 16 vCPUs (Intel Xeon).", "levels of the glass in our DFT code, once with HSE06 and twice with dielectric-dependent PBE0, 6 runs (114 atoms): 255 to 846 s each on 16 vCPUs (Intel Xeon).", "melt and quench of the insulator on the channel with PET-MAD, 10 runs (235 atoms): 722 to 1,293 s each on 16 vCPUs (AMD EPYC, Intel Xeon).", "r²SCAN relaxation of the stack in our DFT code, 10 runs (235 atoms): 107 to 227 s each on 16 vCPUs (Intel Xeon)."]}